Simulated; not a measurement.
{"formula": "Ti4C2ON", "space_group": "R-3m", "property": "electric field gradients and quadrupole couplings", "method": {"name": "r²SCAN", "program": "dft", "known_error": "In our tests on 74 crystals, 83 quadrupole couplings of various elements lay typically 10% from the measured ones, and within 25% four times in five, though small ones can be far off."}, "notes": ["The gradients are for atoms at rest. Vzz is the tensor's principal value of largest size. A coupling is the size of eQVzz/h, for the isotope's tabulated quadrupole moment Q (Stone, IAEA, INDC(NDS)-0833, 2021). A site's number counts its element's sites in the structure's order."], "caution": "Some of these results are doubtful; see the notes after them.", "values": {"sites": {"Ti1": {"Vzz_1e21_V_per_m2": 0.15, "asymmetry": 0.0, "isotope": "49Ti", "quadrupole_coupling_size_MHz": 0.869, "highest_NQR_line_MHz": 0.186}, "Ti2": {"Vzz_1e21_V_per_m2": 1.17, "asymmetry": 0.0, "isotope": "49Ti", "quadrupole_coupling_size_MHz": 6.98, "highest_NQR_line_MHz": 1.5}, "C": {"Vzz_1e21_V_per_m2": 0.14, "asymmetry": 0.0}, "O": {"Vzz_1e21_V_per_m2": -0.34, "asymmetry": 0.0, "isotope": "17O", "quadrupole_coupling_size_MHz": 0.209, "highest_NQR_line_MHz": 0.063}, "N": {"Vzz_1e21_V_per_m2": -0.23, "asymmetry": 0.0, "Vzz_axis": "along c", "isotope": "14N", "quadrupole_coupling_size_MHz": 0.112, "highest_NQR_line_MHz": 0.084}}}, "structure": {"cell": {"a": 3.023, "c": 30.012}, "sites": [["Ti", "6c", 0, 0, 0.1249], ["Ti", "6c", 0, 0, 0.3789], ["C", "6c", 0, 0, 0.2499], ["O", "3a", 0, 0, 0], ["N", "3b", 0, 0, 0.5]], "relaxed_in": "r²SCAN", "starting_structure": "a calculated one, made by putting other elements into a structure from the Materials Project or the Crystallography Open Database and relaxing it with the learned potential PET-OMat"}, "ground_state": {"method": "r²SCAN", "program": "dft", "energy_above_hull_meV_per_atom": 22, "magnetic_order": "none"}, "notes_on_the_results": {"notes": ["By Löwdin's projections, N's p orbital along the axis of Vzz holds 1.43 electrons, and the two across it 1.43 each on average. These counts move charge from anions to cations, so they compare only between sites with like neighbours, and to about 0.03 electron. In our tests an imbalance of under 0.2 electron followed the gradient poorly.", "At Ti1, Ti2, C and O, a coarser mesh of k-points may change the gradient by up to a quarter, or by 0.04 × 10²¹ V/m² where it is small.", "The remaining notes are on the crystal's structure and ground state.", "Another structure of this formula, one from Alexandria in space group P2/m, lies 14 meV per atom below the crystal."]}, "run_times": {"this_property": ["r²SCAN single point with electric field gradients (8 atoms, 5,488 k-points): 13 s on 16 vCPUs (AMD EPYC).", "r²SCAN single point with electric field gradients (8 atoms, 2,646 k-points): 23 s on 4 vCPUs (AMD EPYC).", "r²SCAN single point (8 atoms, 1,024 k-points): 12 s on 4 vCPUs (AMD EPYC).", "Together these used 5.8 vCPU-minutes."]}}